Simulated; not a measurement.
{"formula": "Na2PbRu3O8", "space_group": "R3m", "property": "effective masses", "method": {"name": "r²SCAN without spin–orbit coupling or phonons, as the bare bands' conductivity masses, averaged over each edge's carriers at 300 K", "program": "The DFT code and BoltzTraP2 26.3.1"}, "notes": ["A carrier's mass is the harmonic mean over directions.", "The distance to the next band is the least at one k-point, among the states within 0.1 eV of the edge.", "The masses are averaged over magnetic domains.", "Spin–orbit coupling on its heavy atoms can change the masses markedly.", "The moments are held in their order, which a real crystal may have lost at 300 K. Another order, even of nearly the same energy, can halve or double a heavy mass.", "The remaining notes are on the crystal's structure and ground state.", "The magnetic orders were compared without spin–orbit coupling, which is strong on Ru, and can change which is lowest.", "r²SCAN can choose the wrong magnetic order, or give one to a crystal that really has none."], "caution": "Some of these results are doubtful; see the notes after them.", "values": {"electron_mass_mₑ": 31, "electron_masses_by_direction_mₑ": {"in the ab plane": 26, "along c": 47}, "electron_density_of_states_mass_mₑ": 18, "effective_density_of_conduction_states_at_300_K_per_cm3": 1.9e+21, "distance_to_the_next_conduction_band_of_its_spin_eV": 0.11, "hole_mass_mₑ": 0.84, "hole_masses_by_direction_mₑ": {"in the ab plane": 0.73, "along c": 1.2}, "hole_density_of_states_mass_mₑ": 0.83, "effective_density_of_valence_states_at_300_K_per_cm3": 1.9e+19, "distance_to_the_next_valence_band_of_its_spin_eV": 0.49}, "structure": {"cell": {"a": 6.012, "c": 17.488}, "sites": [["Na", "3a", 0, 0, 0], ["Na", "3a", 0, 0, 0.3742], ["Pb", "3a", 0, 0, 0.6292], ["Ru", "9b", 0.1764, 0.8236, 0.8354], ["O", "3a", 0, 0, 0.2409], ["O", "3a", 0, 0, 0.7816], ["O", "9b", 0.1507, 0.8493, 0.1032], ["O", "9b", 0.1813, 0.8187, 0.5622]], "relaxed_in": "r²SCAN", "starting_structure": "a calculated one from the Alexandria database"}, "ground_state": {"method": "r²SCAN", "program": "dft", "energy_above_hull_meV_per_atom": 57, "magnetic_order": "antiferromagnetic"}, "notes_on_the_results": {"notes": ["The gap of these bands, 0.35 eV, is well under HSE06's, 1.22, but HSE06 can overstate the gaps of such compounds, so either may be the nearer.", "The real crystal may be a metal, without these band edges.", "The magnetic cell is twice as large as the crystal's primitive cell. That folds the bands, so the next band can be the same one, brought from another wavevector.", "The remaining notes are on the crystal's structure and ground state.", "In its magnetic order, a distortion strains the crystal by up to 0.6% and shifts atoms by up to 0.03 Å, which is averaged out in the structure that is given.", "Without a U, the gap in r²SCAN of a compound with moments on an open d shell can be several times too narrow."], "on_the_method": {"known_error": "We have no test on magnets or on bands as narrow as its electrons', whose masses depend strongly on the functional, and whose real carriers often hop as small polarons."}}, "run_times": {"this_property": ["r²SCAN single point with band energies, 5 runs (28 atoms, 96 k-points, spin-polarised): from 63 s (bands at 191 k-points) to 5.9 min (bands at 320 k-points) on 16 vCPUs, summing to 17 min.", "BoltzTraP2, band interpolation and Boltzmann transport (28 atoms, 14 bands, 479 irreducible k-points): 11 s on 4 vCPUs (AMD EPYC).", "Together these used 4.5 vCPU-hours."]}}